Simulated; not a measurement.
{"formula": "Y2Ir2Al", "space_group": "Immm", "property": "orbital make-up of the electronic states", "method": {"name": "r²SCAN, with Löwdin's projections of the states", "program": "our DFT code", "known_error": "In our tests on 61 crystals, our DFT code and VASP agreed within 0.05 eV on a centre and 1 point on a share nine times in ten, but another choice of orbitals often changes a share by 10 to 60% of itself, and typically moves a centre by 0.1 eV, or by 0.3 for an early metal's d and 0.7 for a metal's p."}, "notes": ["Our DFT code projects the states on free atoms' orbitals, made orthogonal by Löwdin's method, and our own script averages over energy, so counts and shares are approximate.", "A shell's centre is the mean energy of the middle 80% of its filled states, over all its element's atoms, and its marks are the means around their 10% and 90% points. Its count includes its share of the bonds, so a formally empty shell has one too.", "Energies are from the Fermi level, and states are counted down to −12 eV, or −17 for Y 4d and Al 3p. A shell may have gaps between its marks, so its centre is a mean and needn't be a level. Weight in a distant band can pull a mark far out, and the centre too.", "Densities of states are of both spins, and are converged to about 5%, except beside narrow peaks and in dips. Those at the Fermi level are averaged over about 0.1 eV, so beside a steep edge they take in its tail.", "The rest of the states lies in shells that aren't named, such as most elements' outer s, or in no orbital, as between the atoms. Most metals' empty p shells aren't projected on, so their neighbours' counts and shares take in part of that weight.", "The d shell of Y is wide enough to take in part of the neighbours' states, so its weight in the filled states and at the Fermi level can be too high.", "These states are calculated without spin–orbit coupling, which would split Ir 5d."], "values": {"filled_shells": {"Y 4d": {"electrons_per_atom": 2.0, "centre_eV": -2.8, "lower_mark_eV": -5.2, "upper_mark_eV": -0.5}, "Ir 5d": {"electrons_per_atom": 8.2, "centre_eV": -2.83, "lower_mark_eV": -4.3, "upper_mark_eV": -1.3}, "Al 3p": {"electrons_per_atom": 2.2, "centre_eV": -3.42, "lower_mark_eV": -5.5, "upper_mark_eV": -0.7}}, "states_at_the_fermi_level_per_eV_per_atom": 0.46, "mean_states_per_eV_per_atom_in_ranges_from_the_fermi_level": {"−1.5 to 0 eV": 0.55, "−0.3 to 0 eV": 0.37, "0 to 0.3 eV": 0.66, "0 to 1.5 eV": 0.71}, "shares_at_the_fermi_level_percent": {"Y 4d": 41, "Ir 5d": 25, "Al 3p": 19, "the rest": 16}, "states_at_the_fermi_level_per_eV_per_atom_of_its_element": {"Y 4d": 0.46, "Ir 5d": 0.28, "Al 3p": 0.42}}, "structure": {"cell": {"a": 4.08, "b": 5.816, "c": 8.497}, "sites": [["Y", "4i", 0, 0, 0.3021], ["Ir", "4g", 0, 0.2582, 0], ["Al", "2b", 0, 0.5, 0.5]], "relaxed_in": "r²SCAN", "starting_structure": "a calculated one, made by putting other elements into a structure from the Materials Project or the Crystallography Open Database and relaxing it with the learned potential PET-OMat"}, "ground_state": {"method": "r²SCAN", "program": "our DFT code", "energy_above_hull_meV_per_atom": 0, "magnetic_order": "none"}, "notes_on_the_results": {"notes": ["Within 1.5 eV of the Fermi level the density of states, per eV and atom and averaged over about 0.1 eV, is highest (0.93) at +0.35 eV. Within 1.5 eV of the Fermi level it is lowest (0.35) at −0.20 eV."]}, "run_times": {"this_property": ["Our DFT code, r²SCAN single point with density of states (5 atoms, 11×11×11 k-mesh, 20×20×20 k-mesh for the density of states): 22 s on 16 vCPUs (AMD EPYC)."]}}